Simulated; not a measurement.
{"formula": "Mg3HfNi8", "space_group": "R3m", "property": "relaxed structure and formation energy", "method": {"name": "r²SCAN", "program": "dft", "known_error": "On alloys and other crystals with few anions or none in our tests, it missed measured formation enthalpies by 0.05 eV per atom and volumes by 1.5% on average. Its competing phases and elements may have used any of our builds. Put on one zero, their energies agreed within 0.13 meV per atom in nine of ten, but about one magnetic run in fifty ended in another state."}, "notes": ["A learned potential took the relaxation's first steps, and DFT finished it. No distortion of lower symmetry was looked for, except any that an order of spins or orbitals brings, so the crystal may be unstable against one.", "The values with spin–orbit coupling rest on a further run, with no atom moved. All the others leave it out.", "The hull is built from a list of measured and predicted phases of these elements, in the same method. Most of those were relaxed by a learned potential and then loosely by DFT, which in a few left the potential's cell as it was.", "In our tests the cohesive energies of 22 transition metals missed by 0.4 eV per atom on average, and a compound carries its elements' errors in proportion.", "The states at the Fermi level are averaged over about 0.1 eV.", "A label such as Mg1 counts that element's sites, in the structure's order.", "Our list of phases has no other structure of this formula, so none was compared."], "structure": {"cell": {"a": 4.783, "c": 23.446}, "sites": [["Mg", "3a", 0, 0, 0], ["Mg", "3a", 0, 0, 0.1228], ["Mg", "3a", 0, 0, 0.493], ["Hf", "3a", 0, 0, 0.6196], ["Ni", "3a", 0, 0, 0.309], ["Ni", "3a", 0, 0, 0.8087], ["Ni", "9b", 0.1652, 0.8348, 0.8927], ["Ni", "9b", 0.167, 0.833, 0.3913]], "relaxed_in": "r²SCAN", "before_relaxation": {"source": "a calculated one from the Alexandria database", "space_group": "R3m", "cell": {"a": 4.839, "c": 23.592}, "sites": [["Mg", "3a", 0, 0, 0], ["Mg", "3a", 0, 0, 0.1227], ["Mg", "3a", 0, 0, 0.493], ["Hf", "3a", 0, 0, 0.6198], ["Ni", "3a", 0, 0, 0.3089], ["Ni", "3a", 0, 0, 0.8088], ["Ni", "9b", 0.1653, 0.8347, 0.8929], ["Ni", "9b", 0.1671, 0.8329, 0.3912]]}}, "values": {"formation_energy_eV_per_atom": -0.27, "energy_above_hull_meV_per_atom": 4, "cohesive_energy_eV_per_atom": 4.33, "band_gap_eV": 0.0, "states_at_fermi_level_per_eV_per_atom": 0.76, "unenhanced_sommerfeld_coefficient_mJ_per_K2_per_mol_of_atoms": 1.8, "density_g_per_cm3": 7.73, "volume_Å3_per_atom": 12.9, "magnetic_order": "none", "formation_energy_with_spin_orbit_eV_per_atom": -0.271, "band_gap_with_spin_orbit_eV": 0.0, "states_at_fermi_level_with_spin_orbit_per_eV_per_atom": 0.77, "dimensions_of_bonding": 3, "is_polar": true, "nearest_neighbours_Å": {"Ni–Ni": 2.37, "Mg–Ni": 2.75, "Hf–Ni": 2.78}, "neighbours": {"Mg1": "12 Ni (6 at 2.75, 3 at 2.82 and 3 at 2.86 Å), 1 Mg at 2.88 Å and 3 Hf at 2.97 Å", "Mg2": "12 Ni (3 at 2.79, 3 at 2.80 and 6 at 2.83 Å) and 4 Mg (1 at 2.88 and 3 at 2.89 Å)", "Mg3": "12 Ni (3 at 2.76, 3 at 2.79 and 6 at 2.85 Å), 3 Mg at 2.89 Å and 1 Hf at 2.97 Å", "Hf": "12 Ni (6 at 2.78, 3 at 2.81 and 3 at 2.82 Å) and 4 Mg at 2.97 Å", "Ni1": "6 Ni (3 at 2.37 and 3 at 2.39 Å), 3 Hf at 2.81 Å and 3 Mg at 2.82 Å [icosahedron]", "Ni2": "6 Ni (3 at 2.40 and 3 at 2.41 Å) and 6 Mg (3 at 2.79 and 3 at 2.80 Å) [icosahedron]", "Ni3": "6 Ni at 2.37 to 2.41 Å, 2 Hf at 2.78 Å and 4 Mg (1 at 2.79, 2 at 2.85 and 1 at 2.86 Å) [icosahedron]", "Ni4": "6 Ni at 2.37 to 2.41 Å, 5 Mg (2 at 2.75, 1 at 2.76 and 2 at 2.83 Å) and 1 Hf at 2.82 Å [icosahedron]"}, "lowest_mixture_of_other_formulas": [{"formula": "MgNi2", "space_group": "P6_3/mmc", "share_of_atoms": 0.5, "formation_energy_eV_per_atom": -0.167, "structure_is_from": "the Materials Project"}, {"formula": "MgHfNi4", "space_group": "F-43m", "share_of_atoms": 0.5, "formation_energy_eV_per_atom": -0.38, "structure_is_from": "Alexandria"}], "energy_above_that_mixture_meV_per_atom": 4}, "notes_on_the_results": {"notes": ["The formation energy is relative to hcp Mg, hcp Hf and ferromagnetic fcc Ni.", "The relaxed crystal is itself among the listed phases, one from Alexandria.", "Weak moments appear on a coarse mesh of k-points, but not on the finest."]}, "run_times": {"relaxation_and_ground_state": ["The learned potential PET-OMat, first guess at the structure, which DFT may not use (12 atoms): 9 s on 4 vCPUs (AMD EPYC).", "r²SCAN single point, 12 runs (12 atoms): from 17 s (242 k-points, light settings) to 48 s (242 k-points, spin-polarised, light settings) on 4 vCPUs (AMD EPYC), summing to 6.4 min.", "r²SCAN single point, 42 runs (spin-polarised): from 17 s to 49 s (both of those: 12 atoms, 242 k-points, light settings) on 16 vCPUs (AMD EPYC), summing to 20 min.", "r²SCAN relaxation (12 atoms, 256 k-points, spin-polarised, 5 steps): 25 s on 16 vCPUs (AMD EPYC).", "r²SCAN single point with band energies (12 atoms, 256 k-points, bands at 154 k-points): 17 s on 16 vCPUs (AMD EPYC).", "r²SCAN single point with density of states (12 atoms, 108 k-points, 864-point k-mesh for the density of states): 25 s on 4 vCPUs (AMD EPYC).", "r²SCAN+SOC single point with density of states (12 atoms, 108 k-points, 864-point k-mesh for the density of states): 35 s on 16 vCPUs (AMD EPYC).", "Together these used 6.2 vCPU-hours."]}}